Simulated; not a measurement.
{"material": "amorphous Nb₀.₅Y₀.₅O₁.₇₁N₀.₁₉ on AlGaAs₂", "family": "amorphous insulators on silicon, germanium and other cubic channels", "design": {"channel": "AlGaAs2", "host": "Y", "guest": "Nb", "share": 0.5, "nitrogen": 0.1}, "what": "one periodic stack of amorphous Nb₀.₅Y₀.₅O₁.₇₁N₀.₁₉ and AlGaAs₂(001), with two interfaces", "formula": "Al24Ga24Nb22Y22As40N10O85", "method": "A stack is periodic, with two abrupt interfaces on AlGaAs₂(001), and has no native oxide, interlayer, hydrogen or fixed charge. Both of the channel's faces end in Al and Ga. The insulator has just enough extra anions to take the electrons of the faces' cut bonds. The channel is an unstrained, ordered cell of eight atoms, and not a random alloy. The insulator was melted and quenched between the faces by the learned potential PET-MAD, with every mass set to 25 u, under restraints that keep the channel whole, its back bonds free of anions, the anions apart and the film unpolarised. Then r²SCAN relaxed it for up to about eight steps at one k-point, with the channel's inner planes held, and lined up the two sides by the potentials at their atoms. The insulator's edges are medians over 6 cells of the glass alone, which PET-MAD quenched and r²SCAN relaxed. They are from PBE0 with 1/ε∞ of exact exchange, in one snapshot of PET-MAD's zero-point and 300 K vibrations. The channel's edges are HSE06's at r²SCAN's lattice, with the valence edge raised as spin–orbit coupling raises r²SCAN's. The code is our DFT code, but for the channel's lattice and spin–orbit shift and the glass's ε∞, which are VASP's.", "check_against_measurements": {"summary": "This method failed its check, against internal photoemission from one group on 12 channels and photoemission from seven groups on silicon. Between channels, a change in the insulator's conduction edge over the channel's valence edge was 0.68 eV off (root mean square), where 0.5 was allowed and predicting no change gives 0.70. A change of insulator was 0.69 eV off for electrons, against 0.64, and 0.87 for holes, against 0.92. Without silica, both were about twice as far off as predicting no change. Against internal photoemission, the conduction edges of insulators other than silica lay 0.5 eV too low on silicon, on average, and 0.5 eV too high on germanium. Barriers for holes were 0.7 eV too high on average, and Al₂O₃'s and HfO₂'s on silicon 0.9 to 2.3 eV too high. Nine of the alloy channels weren't compared, SiGe among them. The channel's gap, which the barrier for electrons subtracts, is unchecked, as are the density, the permittivity and the bonds.", "properties": {}}, "caveats": ["The potential feels no long-range field, and it sets where the ions near the interface end up, and so the interface's dipole. Melting eight pairs again in r²SCAN moved their mean barriers by up to 0.7 eV, and the standard errors leave that out.", "A stack has a gap if r²SCAN gives it over 0.3 eV at its one k-point. The others are averaged in, and the mean is unsound if they are the majority.", "By our own rule, a cell is partly crystallised if its cations' strongest Bragg peak is over half a perfect crystal's. Glassy ones have 0.15 to 0.4 of it, and some lie between.", "The hybrid's gaps of these glasses can miss those of real films by about 2 eV either way. Silica's is 9.9 eV against a measured 8.9 (Afanas'ev and Stesmans, 2000)."], "this_stack": {"electron_barrier_ev": -0.042, "hole_barrier_ev": 2.908, "r2scan_gap_at_one_k_point_ev": 1.052}, "mean_of_all_stacks": {"electron_barrier_ev": 0.143, "hole_barrier_ev": 2.723, "percent_with_a_gap": 100.0}, "partly_crystallised": false, "strongest_bragg_peak_of_the_cations": 0.282, "mean_atom_of_the_channel_faces": {"bonds_to_insulator_anions": 2.125, "bonds_to_insulator_cations": 0.062, "bonds_along_the_face": 0.0, "share_with_under_four_bonds": 0.062}, "largest_force_left_ev_angstrom": 0.481, "quench_ps": 13.8, "structure_from_learned_potential": {"lattice_angstrom": [[11.347, 0.0, 0.0], [0.0, 11.347, 0.0], [0.0, 0.0, 31.447]], "sites_fractional": [["Al", 0.0051, 0.9441, 0.467], ["Ga", 0.261, 0.2829, 0.4476], ["Al", 0.9791, 0.5143, 0.4642], ["Ga", 0.1978, 0.6871, 0.4327], ["Al", 0.4652, 0.0042, 0.458], ["Ga", 0.7941, 0.2749, 0.4418], ["Al", 0.464, 0.4739, 0.4828], ["Ga", 0.7586, 0.7995, 0.4542], ["As", 0.1062, 0.382, 0.4076], ["As", 0.3796, 0.1401, 0.406], ["As", 0.1194, 0.8748, 0.4035], ["As", 0.387, 0.6066, 0.4122], ["As", 0.627, 0.3876, 0.4098], ["As", 0.9002, 0.1162, 0.4067], ["As", 0.6103, 0.8929, 0.411], ["As", 0.869, 0.6394, 0.4105], ["Al", 0.0029, 0.249, 0.3603], ["Ga", 0.2538, 0.0053, 0.3613], ["Al", 0.9941, 0.7484, 0.3601], ["Ga", 0.2486, 0.4941, 0.363], ["Al", 0.5108, 0.259, 0.3616], ["Ga", 0.7529, 0.0091, 0.3637], ["Al", 0.4977, 0.7478, 0.3647], ["Ga", 0.7509, 0.5052, 0.3624], ["As", 0.1246, 0.125, 0.3157], ["As", 0.3754, 0.375, 0.3157], ["As", 0.1246, 0.625, 0.3157], ["As", 0.3754, 0.875, 0.3157], ["As", 0.6246, 0.125, 0.3157], ["As", 0.8754, 0.375, 0.3157], ["As", 0.6246, 0.625, 0.3157], ["As", 0.8754, 0.875, 0.3157], ["Al", 0.0, 0.0, 0.2706], ["Ga", 0.25, 0.25, 0.2706], ["Al", 0.0, 0.5, 0.2706], ["Ga", 0.25, 0.75, 0.2706], ["Al", 0.5, 0.0, 0.2706], ["Ga", 0.75, 0.25, 0.2706], ["Al", 0.5, 0.5, 0.2706], ["Ga", 0.75, 0.75, 0.2706], ["As", 0.1246, 0.375, 0.2255], ["As", 0.3754, 0.125, 0.2255], ["As", 0.1246, 0.875, 0.2255], ["As", 0.3754, 0.625, 0.2255], ["As", 0.6246, 0.375, 0.2255], ["As", 0.8754, 0.125, 0.2255], ["As", 0.6246, 0.875, 0.2255], ["As", 0.8754, 0.625, 0.2255], ["Al", 0.0, 0.25, 0.1804], ["Ga", 0.25, 0.0, 0.1804], ["Al", 0.0, 0.75, 0.1804], ["Ga", 0.25, 0.5, 0.1804], ["Al", 0.5, 0.25, 0.1804], ["Ga", 0.75, 0.0, 0.1804], ["Al", 0.5, 0.75, 0.1804], ["Ga", 0.75, 0.5, 0.1804], ["As", 0.1246, 0.125, 0.1353], ["As", 0.3754, 0.375, 0.1353], ["As", 0.1246, 0.625, 0.1353], ["As", 0.3754, 0.875, 0.1353], ["As", 0.6246, 0.125, 0.1353], ["As", 0.8754, 0.375, 0.1353], ["As", 0.6246, 0.625, 0.1353], ["As", 0.8754, 0.875, 0.1353], ["Al", 0.0004, 0.9991, 0.0923], ["Ga", 0.2506, 0.2554, 0.0878], ["Al", 0.0023, 0.5033, 0.0866], ["Ga", 0.2481, 0.7501, 0.0921], ["Al", 0.5042, 0.9997, 0.0891], ["Ga", 0.7457, 0.2544, 0.0923], ["Al", 0.4962, 0.5057, 0.0889], ["Ga", 0.7503, 0.7497, 0.0857], ["As", 0.1375, 0.3884, 0.0388], ["As", 0.3857, 0.1329, 0.0447], ["As", 0.1247, 0.8762, 0.0475], ["As", 0.3754, 0.6421, 0.0442], ["As", 0.6252, 0.3793, 0.0469], ["As", 0.8783, 0.1297, 0.0517], ["As", 0.626, 0.8809, 0.0374], ["As", 0.8825, 0.6324, 0.0375], ["Al", 0.9917, 0.2609, 0.0061], ["Ga", 0.2842, 0.9741, 0.0104], ["Al", 0.0296, 0.7545, 0.993], ["Ga", 0.2413, 0.5513, 0.9924], ["Al", 0.5309, 0.2395, 0.9977], ["Ga", 0.7447, 0.037, 0.0012], ["Al", 0.4617, 0.793, 0.9945], ["Ga", 0.7757, 0.4681, 0.0017], ["N", 0.358, 0.8928, 0.9681], ["O", 0.8981, 0.5524, 0.6481], ["Nb", 0.583, 0.0972, 0.8539], ["Nb", 0.952, 0.3477, 0.8505], ["O", 0.7054, 0.9757, 0.8552], ["Y", 0.8356, 0.8463, 0.8995], ["Y", 0.66, 0.8683, 0.6093], ["O", 0.6875, 0.4202, 0.644], ["O", 0.5029, 0.6807, 0.9592], ["Y", 0.6211, 0.2292, 0.6283], ["Y", 0.7222, 0.5344, 0.5025], ["Y", 0.1151, 0.9887, 0.7298], ["O", 0.4547, 0.6677, 0.7091], ["Nb", 0.1251, 0.1802, 0.5354], ["N", 0.5811, 0.2131, 0.8094], ["Y", 0.9141, 0.7599, 0.5387], ["Nb", 0.2781, 0.7328, 0.8135], ["O", 0.7603, 0.4925, 0.5677], ["O", 0.8295, 0.0323, 0.9437], ["O", 0.2648, 0.1214, 0.7809], ["O", 0.3048, 0.9168, 0.6367], ["O", 0.2882, 0.6907, 0.5342], ["O", 0.9034, 0.6434, 0.9072], ["O", 0.2677, 0.7352, 0.8822], ["O", 0.7076, 0.3569, 0.7374], ["O", 0.5038, 0.5843, 0.5199], ["Y", 0.7963, 0.2344, 0.9308], ["O", 0.5809, 0.3754, 0.5017], ["O", 0.0428, 0.7828, 0.5979], ["O", 0.8202, 0.7879, 0.8276], ["Nb", 0.8394, 0.0399, 0.6973], ["Y", 0.4245, 0.0242, 0.6729], ["O", 0.0443, 0.6971, 0.8374], ["O", 0.8125, 0.7304, 0.6017], ["O", 0.3306, 0.3988, 0.4844], ["O", 0.9473, 0.2013, 0.5591], ["O", 0.9576, 0.9719, 0.8696], ["Nb", 0.2178, 0.396, 0.8282], ["Y", 0.9373, 0.4028, 0.5626], ["O", 0.2377, 0.3962, 0.7673], ["O", 0.9736, 0.3391, 0.6308], ["O", 0.7654, 0.1811, 0.6734], ["O", 0.1074, 0.8573, 0.6762], ["O", 0.4583, 0.1141, 0.7348], ["O", 0.5101, 0.9702, 0.8114], ["O", 0.0959, 0.4241, 0.8767], ["Y", 0.9312, 0.7471, 0.6614], ["O", 0.547, 0.0416, 0.6172], ["O", 0.7551, 0.0791, 0.7532], ["O", 0.4365, 0.2477, 0.6586], ["N", 0.0042, 0.8706, 0.9517], ["O", 0.4861, 0.8419, 0.566], ["Y", 0.2865, 0.7424, 0.6843], ["O", 0.4322, 0.7063, 0.8078], ["O", 0.344, 0.6811, 0.6184], ["O", 0.3472, 0.4517, 0.5783], ["O", 0.009, 0.0637, 0.5055], ["Nb", 0.0082, 0.0242, 0.9321], ["Y", 0.3177, 0.2604, 0.7216], ["O", 0.6882, 0.7236, 0.8975], ["N", 0.2315, 0.1986, 0.5855], ["O", 0.2268, 0.1198, 0.6918], ["O", 0.7654, 0.563, 0.8362], ["O", 0.4421, 0.0904, 0.8829], ["O", 0.9359, 0.6589, 0.7546], ["O", 0.6566, 0.1621, 0.98], ["Y", 0.8558, 0.9586, 0.7994], ["O", 0.3008, 0.5529, 0.9345], ["N", 0.2213, 0.9566, 0.5576], ["O", 0.7903, 0.9677, 0.5624], ["O", 0.226, 0.1676, 0.4906], ["O", 0.0326, 0.0357, 0.7949], ["Y", 0.4904, 0.3466, 0.8977], ["Y", 0.4089, 0.0276, 0.5647], ["O", 0.8112, 0.9249, 0.6567], ["O", 0.6455, 0.7895, 0.7622], ["O", 0.8586, 0.9107, 0.4817], ["Nb", 0.0734, 0.1072, 0.8473], ["O", 0.1129, 0.6405, 0.9706], ["Y", 0.1006, 0.5441, 0.7487], ["O", 0.2338, 0.5611, 0.8313], ["O", 0.9156, 0.9195, 0.734], ["O", 0.7074, 0.4911, 0.9473], ["N", 0.0809, 0.8253, 0.4979], ["Nb", 0.4266, 0.6542, 0.909], ["O", 0.5143, 0.0816, 0.5048], ["O", 0.1041, 0.2595, 0.8217], ["O", 0.8426, 0.3994, 0.8893], ["O", 0.4767, 0.8051, 0.8858], ["O", 0.3266, 0.9143, 0.7295], ["O", 0.3573, 0.9149, 0.4809], ["O", 0.0987, 0.3412, 0.5248], ["Nb", 0.9078, 0.6431, 0.8115], ["O", 0.9867, 0.114, 0.6976], ["O", 0.1305, 0.6134, 0.6802], ["Nb", 0.5972, 0.7422, 0.709], ["Y", 0.8406, 0.3797, 0.6849], ["O", 0.0919, 0.5064, 0.5891], ["Nb", 0.1436, 0.9073, 0.6123], ["O", 0.9365, 0.5706, 0.517], ["Nb", 0.7129, 0.236, 0.7749], ["O", 0.2779, 0.9013, 0.8191], ["O", 0.8773, 0.3436, 0.9826], ["Nb", 0.0909, 0.4721, 0.6487], ["N", 0.4818, 0.2372, 0.5717], ["Nb", 0.3391, 0.3142, 0.6088], ["Nb", 0.2367, 0.8405, 0.5141], ["O", 0.7271, 0.6722, 0.681], ["Y", 0.0956, 0.1938, 0.646], ["O", 0.9839, 0.4757, 0.8065], ["Nb", 0.8448, 0.0906, 0.5305], ["O", 0.5219, 0.5397, 0.8845], ["O", 0.8428, 0.2676, 0.8094], ["O", 0.0387, 0.1468, 0.9712], ["O", 0.8638, 0.3965, 0.476], ["O", 0.7454, 0.1647, 0.4895], ["Y", 0.3327, 0.9313, 0.8973], ["O", 0.0468, 0.0337, 0.6138], ["O", 0.1625, 0.0461, 0.8947], ["Y", 0.1207, 0.6124, 0.8984], ["N", 0.9631, 0.1931, 0.8825], ["O", 0.2145, 0.7073, 0.7584], ["O", 0.7393, 0.7202, 0.5053], ["Y", 0.6018, 0.7934, 0.8308], ["Nb", 0.5881, 0.225, 0.5273], ["Nb", 0.4497, 0.6796, 0.5741], ["O", 0.1268, 0.5792, 0.4687], ["O", 0.718, 0.2044, 0.5663], ["O", 0.0216, 0.418, 0.7061], ["Nb", 0.381, 0.0109, 0.7747], ["N", 0.5876, 0.6592, 0.6086], ["O", 0.3427, 0.3325, 0.8536], ["O", 0.563, 0.8773, 0.6769], ["N", 0.2217, 0.3636, 0.6557], ["Y", 0.2092, 0.5101, 0.5299], ["Nb", 0.7283, 0.5751, 0.62], ["O", 0.4551, 0.3123, 0.9593], ["O", 0.643, 0.222, 0.8912], ["Nb", 0.7571, 0.5736, 0.898]]}, "structure_after_r2scan": {"lattice_angstrom": [[11.347, 0.0, 0.0], [0.0, 11.347, 0.0], [0.0, 0.0, 31.447]], "sites_fractional": [["Al", 0.0242, 0.9187, 0.4631], ["Ga", 0.2574, 0.2752, 0.4476], ["Al", 0.9749, 0.498, 0.4615], ["Ga", 0.1778, 0.6994, 0.4397], ["Al", 0.4695, 0.9993, 0.4582], ["Ga", 0.7827, 0.2752, 0.4402], ["Al", 0.4429, 0.4767, 0.4806], ["Ga", 0.7637, 0.785, 0.4512], ["As", 0.1019, 0.3689, 0.4071], ["As", 0.3821, 0.138, 0.4068], ["As", 0.1208, 0.8739, 0.3973], ["As", 0.3715, 0.6154, 0.4161], ["As", 0.6236, 0.3903, 0.408], ["As", 0.8932, 0.1149, 0.4098], ["As", 0.6123, 0.887, 0.4117], ["As", 0.8715, 0.6331, 0.409], ["Al", 0.9961, 0.2416, 0.36], ["Ga", 0.2576, 0.0091, 0.36], ["Al", 0.9933, 0.7452, 0.3584], ["Ga", 0.2449, 0.4949, 0.3652], ["Al", 0.5092, 0.2583, 0.3609], ["Ga", 0.7518, 0.0073, 0.3641], ["Al", 0.494, 0.7445, 0.3659], ["Ga", 0.75, 0.5032, 0.3608], ["As", 0.1246, 0.125, 0.3157], ["As", 0.3754, 0.375, 0.3157], ["As", 0.1246, 0.625, 0.3157], ["As", 0.3754, 0.875, 0.3157], ["As", 0.6246, 0.125, 0.3157], ["As", 0.8754, 0.375, 0.3157], ["As", 0.6246, 0.625, 0.3157], ["As", 0.8754, 0.875, 0.3157], ["Al", 0.0, 0.0, 0.2706], ["Ga", 0.25, 0.25, 0.2706], ["Al", 0.0, 0.5, 0.2706], ["Ga", 0.25, 0.75, 0.2706], ["Al", 0.5, 0.0, 0.2706], ["Ga", 0.75, 0.25, 0.2706], ["Al", 0.5, 0.5, 0.2706], ["Ga", 0.75, 0.75, 0.2706], ["As", 0.1246, 0.375, 0.2255], ["As", 0.3754, 0.125, 0.2255], ["As", 0.1246, 0.875, 0.2255], ["As", 0.3754, 0.625, 0.2255], ["As", 0.6246, 0.375, 0.2255], ["As", 0.8754, 0.125, 0.2255], ["As", 0.6246, 0.875, 0.2255], ["As", 0.8754, 0.625, 0.2255], ["Al", 0.0, 0.25, 0.1804], ["Ga", 0.25, 0.0, 0.1804], ["Al", 0.0, 0.75, 0.1804], ["Ga", 0.25, 0.5, 0.1804], ["Al", 0.5, 0.25, 0.1804], ["Ga", 0.75, 0.0, 0.1804], ["Al", 0.5, 0.75, 0.1804], ["Ga", 0.75, 0.5, 0.1804], ["As", 0.1246, 0.125, 0.1353], ["As", 0.3754, 0.375, 0.1353], ["As", 0.1246, 0.625, 0.1353], ["As", 0.3754, 0.875, 0.1353], ["As", 0.6246, 0.125, 0.1353], ["As", 0.8754, 0.375, 0.1353], ["As", 0.6246, 0.625, 0.1353], ["As", 0.8754, 0.875, 0.1353], ["Al", 0.0029, 0.9959, 0.0918], ["Ga", 0.2522, 0.2517, 0.0886], ["Al", 0.0034, 0.5012, 0.0866], ["Ga", 0.2492, 0.7487, 0.092], ["Al", 0.5052, 0.9973, 0.0887], ["Ga", 0.7475, 0.2513, 0.0919], ["Al", 0.4995, 0.5018, 0.0888], ["Ga", 0.7524, 0.7457, 0.0861], ["As", 0.1357, 0.3797, 0.0391], ["As", 0.3847, 0.1289, 0.0439], ["As", 0.1243, 0.8712, 0.0461], ["As", 0.3743, 0.6349, 0.0449], ["As", 0.6253, 0.3727, 0.0455], ["As", 0.8788, 0.1239, 0.0508], ["As", 0.6257, 0.8725, 0.0377], ["As", 0.8836, 0.6276, 0.0368], ["Al", 0.9945, 0.2485, 0.004], ["Ga", 0.2856, 0.9672, 0.0099], ["Al", 0.0323, 0.7474, 0.991], ["Ga", 0.2387, 0.5386, 0.9949], ["Al", 0.5309, 0.2303, 0.9967], ["Ga", 0.7465, 0.0252, 0.0016], ["Al", 0.4611, 0.7805, 0.9946], ["Ga", 0.7822, 0.4569, 0.0017], ["N", 0.3583, 0.881, 0.9683], ["O", 0.8832, 0.5471, 0.6507], ["Nb", 0.5769, 0.0679, 0.8517], ["Nb", 0.9426, 0.3141, 0.8509], ["O", 0.6955, 0.9428, 0.8504], ["Y", 0.8363, 0.8328, 0.8981], ["Y", 0.6559, 0.8627, 0.6002], ["O", 0.6745, 0.4191, 0.6411], ["O", 0.5014, 0.6643, 0.9604], ["Y", 0.6027, 0.2269, 0.6252], ["Y", 0.6962, 0.5283, 0.5014], ["Y", 0.0968, 0.9757, 0.727], ["O", 0.4601, 0.6846, 0.7094], ["Nb", 0.1177, 0.1624, 0.5325], ["N", 0.5742, 0.1879, 0.8085], ["Y", 0.9235, 0.7244, 0.5394], ["Nb", 0.2737, 0.6941, 0.8143], ["O", 0.7622, 0.4997, 0.5651], ["O", 0.8292, 0.0199, 0.943], ["O", 0.223, 0.0725, 0.794], ["O", 0.2985, 0.9077, 0.6393], ["O", 0.2863, 0.6684, 0.5349], ["O", 0.911, 0.6183, 0.9031], ["O", 0.2701, 0.7058, 0.8845], ["O", 0.6965, 0.3364, 0.736], ["O", 0.5022, 0.5767, 0.5191], ["Y", 0.7878, 0.2165, 0.9313], ["O", 0.5582, 0.3681, 0.4965], ["O", 0.0437, 0.7656, 0.5969], ["O", 0.8384, 0.7662, 0.831], ["Nb", 0.8162, 0.0279, 0.6896], ["Y", 0.4167, 0.0163, 0.6749], ["O", 0.0661, 0.6688, 0.8366], ["O", 0.8116, 0.7243, 0.5986], ["O", 0.3143, 0.3952, 0.4843], ["O", 0.9324, 0.1698, 0.5477], ["O", 0.9536, 0.9594, 0.8682], ["Nb", 0.2036, 0.3658, 0.8283], ["Y", 0.9139, 0.3719, 0.557], ["O", 0.2226, 0.375, 0.7664], ["O", 0.9528, 0.3217, 0.6266], ["O", 0.7457, 0.1718, 0.6689], ["O", 0.1004, 0.8392, 0.676], ["O", 0.4158, 0.1069, 0.7391], ["O", 0.4942, 0.9437, 0.8079], ["O", 0.0894, 0.3948, 0.8769], ["Y", 0.9193, 0.7476, 0.6614], ["O", 0.5355, 0.03, 0.6155], ["O", 0.7412, 0.0605, 0.7477], ["O", 0.4204, 0.2343, 0.6565], ["N", 0.0049, 0.8582, 0.9482], ["O", 0.4675, 0.8306, 0.563], ["Y", 0.2748, 0.7268, 0.6871], ["O", 0.4304, 0.6749, 0.8085], ["O", 0.3399, 0.6697, 0.6212], ["O", 0.3254, 0.4405, 0.5765], ["O", 0.0274, 0.0347, 0.5007], ["Nb", 0.0098, 0.0146, 0.9296], ["Y", 0.3006, 0.2607, 0.7153], ["O", 0.6917, 0.7032, 0.8966], ["N", 0.2173, 0.1793, 0.5845], ["O", 0.202, 0.1138, 0.694], ["O", 0.7663, 0.5467, 0.835], ["O", 0.4348, 0.061, 0.8797], ["O", 0.9356, 0.6449, 0.7583], ["O", 0.6562, 0.1496, 0.981], ["Y", 0.8247, 0.91, 0.7872], ["O", 0.3002, 0.5287, 0.9376], ["N", 0.2185, 0.9343, 0.557], ["O", 0.7705, 0.9673, 0.5521], ["O", 0.2291, 0.1593, 0.4912], ["O", 0.0014, 0.9985, 0.7896], ["Y", 0.4829, 0.3159, 0.8917], ["Y", 0.4001, 0.0277, 0.5634], ["O", 0.8002, 0.9257, 0.6445], ["O", 0.6645, 0.7861, 0.7662], ["O", 0.8723, 0.8986, 0.4775], ["Nb", 0.067, 0.0709, 0.8393], ["O", 0.1145, 0.6295, 0.971], ["Y", 0.0871, 0.5165, 0.747], ["O", 0.2461, 0.5248, 0.8361], ["O", 0.8892, 0.8899, 0.7207], ["O", 0.713, 0.4808, 0.9481], ["N", 0.1034, 0.7951, 0.49], ["Nb", 0.4247, 0.6275, 0.9112], ["O", 0.5153, 0.0729, 0.5058], ["O", 0.0837, 0.2327, 0.8176], ["O", 0.8259, 0.3749, 0.8865], ["O", 0.4745, 0.7809, 0.8868], ["O", 0.3049, 0.8999, 0.7301], ["O", 0.361, 0.9078, 0.4805], ["O", 0.0843, 0.322, 0.523], ["Nb", 0.9183, 0.6195, 0.8152], ["O", 0.9634, 0.0986, 0.694], ["O", 0.1223, 0.5931, 0.6792], ["Nb", 0.6028, 0.7559, 0.7116], ["Y", 0.824, 0.365, 0.6824], ["O", 0.0698, 0.4883, 0.5883], ["Nb", 0.1424, 0.8917, 0.6116], ["O", 0.9631, 0.548, 0.5174], ["Nb", 0.7048, 0.2137, 0.7732], ["O", 0.2716, 0.8607, 0.8196], ["O", 0.8802, 0.3315, 0.9806], ["Nb", 0.0734, 0.4585, 0.6465], ["N", 0.4635, 0.2302, 0.5695], ["Nb", 0.3224, 0.301, 0.6051], ["Nb", 0.2529, 0.8224, 0.5142], ["O", 0.7198, 0.6847, 0.6783], ["Y", 0.0785, 0.1805, 0.6444], ["O", 0.9873, 0.4537, 0.807], ["Nb", 0.8481, 0.0562, 0.5137], ["O", 0.5178, 0.5136, 0.8849], ["O", 0.8346, 0.2443, 0.8071], ["O", 0.045, 0.1331, 0.9698], ["O", 0.8485, 0.3939, 0.4771], ["O", 0.7359, 0.1583, 0.4888], ["Y", 0.3253, 0.9031, 0.8975], ["O", 0.0419, 0.015, 0.6128], ["O", 0.1587, 0.0228, 0.8887], ["Y", 0.1239, 0.5824, 0.9002], ["N", 0.962, 0.1724, 0.8822], ["O", 0.2189, 0.666, 0.7579], ["O", 0.7509, 0.7083, 0.5034], ["Y", 0.5948, 0.7615, 0.8336], ["Nb", 0.5795, 0.2269, 0.5263], ["Nb", 0.4395, 0.669, 0.5752], ["O", 0.1225, 0.5607, 0.4628], ["O", 0.7014, 0.2488, 0.5653], ["O", 0.005, 0.3952, 0.703], ["Nb", 0.356, 0.9882, 0.778], ["N", 0.5857, 0.6582, 0.6054], ["O", 0.3264, 0.2913, 0.8512], ["O", 0.5764, 0.9013, 0.6866], ["N", 0.2052, 0.3494, 0.653], ["Y", 0.1815, 0.4988, 0.5276], ["Nb", 0.725, 0.5708, 0.6186], ["O", 0.4616, 0.2936, 0.9544], ["O", 0.6371, 0.1869, 0.8902], ["Nb", 0.7616, 0.5526, 0.8974]]}, "definitions": "The barrier for holes is the channel's valence edge less the insulator's, and that for electrons is the insulator's conduction edge less the channel's. By our own rule, the glass's valence edge passes over one filled level for every 20 anions, which in oxides usually puts it 0.2 to 0.7 eV under the highest, and with nitrogen can put it further. Its conduction edge passes over up to as many empty levels that are spread over fewer than ten atoms.", "run_times": ["r²SCAN and HSE06 on the channel's crystal in our DFT code (8 atoms): 41 s on 16 vCPUs (AMD EPYC).", "melt, quench and vibrations of the glass with PET-MAD, 6 runs (99 atoms): 1,656 to 3,267 s each on 4 vCPUs (AMD EPYC).", "r²SCAN relaxation of the glass in our DFT code, 6 runs (99 atoms): 288 to 817 s each on 16 vCPUs (AMD EPYC, Intel Xeon).", "levels of the glass in our DFT code, once with HSE06 and twice with dielectric-dependent PBE0, 6 runs (99 atoms): 209 to 540 s each on 16 vCPUs (AMD EPYC, Intel Xeon).", "melt and quench of the insulator on the channel with PET-MAD, 10 runs (227 atoms): 966 to 1,343 s each on 16 vCPUs (AMD EPYC).", "r²SCAN relaxation of the stack in our DFT code, 10 runs (227 atoms): 185 to 435 s each on 16 vCPUs (AMD EPYC, Intel Xeon)."]}